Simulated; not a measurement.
{"series": "Ions by the loss of F from CoF₃₋ₙClₙ, in the gas", "what_changes": "the number of F ligands that Cl replaces, n", "about": "These values are gathered from the members' own records, and the series may have further members that aren't given here. A pair of members is compared in the methods that have both. The methods disagree on it if two put it in opposite orders, each by more than any stated margin, and it's otherwise too close to tell if one is within that margin. Signs are counted likewise. A percentage is null where the mean size is within the margin. Agreement between methods doesn't show that they're right.", "quantities": [{"quantity": "the threshold at 0 K of dissociative attachment, with the electron on what is lost, in eV", "methods_and_checks": ["A threshold is the least energy that an electron has to bring for the parts at rest, with no barrier or resonance calculated, and a negative one means that the step gives out energy. Single points in PySCF, in a triple-zeta basis with diffuse functions (quadruple zeta for CCSD(T)), on ωB97X-D3(BJ) structures, with a shared spin–orbit shift and, unless the value is vertical, zero-point energy. A member may never have been made. Each ion has the lowest form that any start reached. Other isomers weren't searched for, and may lie lower. Thresholds of attachment aren't checked against measurements."], "members": [{"member": "e⁻ + CoF3 → CoF2 + F⁻", "ωB97M-V": -0.43, "PBE0-D3(BJ)": -0.22, "r²SCAN-D4": 0.39, "B2GP-PLYP-D3(BJ)": -0.58, "CCSD(T)": -0.22}, {"member": "e⁻ + CoF2Cl → CoFCl + F⁻", "ωB97M-V": -0.47, "PBE0-D3(BJ)": -0.22, "r²SCAN-D4": 0.42, "B2GP-PLYP-D3(BJ)": -0.59, "CCSD(T)": -0.25}, {"member": "e⁻ + CoFCl2 → CoCl2 + F⁻", "ωB97M-V": -0.7, "PBE0-D3(BJ)": -0.37, "r²SCAN-D4": 0.19, "B2GP-PLYP-D3(BJ)": -0.73, "CCSD(T)": -0.45}], "agreement": {"margin": 0.05, "all methods": {"on_each_member's_sign": {"agree": 0, "disagree": 3}, "on_each_pair's_order": {"agree": 2, "disagree": 0, "too_close_to_tell": 1}}, "PBE0-D3(BJ) against ωB97M-V": {"on_each_member's_sign": {"agree": 3, "disagree": 0}, "on_each_pair's_order": {"agree": 2, "disagree": 0, "too_close_to_tell": 1}, "mean_difference": 0.263, "mean_absolute_difference_as_percent_of_the_mean_size": 49.4, "mean_absolute_difference_in_changes_between_members_as_percent_of_their_mean_size": 44.4}, "r²SCAN-D4 against ωB97M-V": {"on_each_member's_sign": {"agree": 0, "disagree": 3}, "on_each_pair's_order": {"agree": 2, "disagree": 0, "too_close_to_tell": 1}, "mean_difference": 0.867, "mean_absolute_difference_as_percent_of_the_mean_size": 162.5, "mean_absolute_difference_in_changes_between_members_as_percent_of_their_mean_size": 25.9}, "B2GP-PLYP-D3(BJ) against ωB97M-V": {"on_each_member's_sign": {"agree": 3, "disagree": 0}, "on_each_pair's_order": {"agree": 2, "disagree": 0, "too_close_to_tell": 1}, "mean_difference": -0.1, "mean_absolute_difference_as_percent_of_the_mean_size": 18.8, "mean_absolute_difference_in_changes_between_members_as_percent_of_their_mean_size": 44.4}, "CCSD(T) against ωB97M-V": {"on_each_member's_sign": {"agree": 3, "disagree": 0}, "on_each_pair's_order": {"agree": 2, "disagree": 0, "too_close_to_tell": 1}, "mean_difference": 0.227, "mean_absolute_difference_as_percent_of_the_mean_size": 42.5, "mean_absolute_difference_in_changes_between_members_as_percent_of_their_mean_size": 14.8}}}, {"quantity": "the threshold at 0 K of dissociative ionisation, in eV", "methods_and_checks": ["A threshold is the least energy that an electron has to bring for the parts at rest, with no barrier or resonance calculated, and a negative one means that the step gives out energy. Single points in PySCF, in a triple-zeta basis with diffuse functions (quadruple zeta for CCSD(T)), on ωB97X-D3(BJ) structures, with a shared spin–orbit shift and, unless the value is vertical, zero-point energy. A member may never have been made. Each ion has the lowest form that any start reached. Other isomers weren't searched for, and may lie lower. The check that follows covers only the members that are marked as within it. On 16 measured thresholds of dissociative ionisation (of halomethanes, three hydrides and three carbonyls), ωB97M-V is off by a mean of 0.25 eV (2.1%), which passes the limit of 3% that was set beforehand, as do its trends."], "members": [{"member": "e⁻ + CoF3 → CoF2⁺ + F + 2 e⁻", "ωB97M-V": 14.16, "PBE0-D3(BJ)": 14.02, "r²SCAN-D4": 14.2, "B2GP-PLYP-D3(BJ)": 14.11, "CCSD(T)": 14.28}, {"member": "e⁻ + CoF2Cl → CoFCl⁺ + F + 2 e⁻", "ωB97M-V": 13.76, "PBE0-D3(BJ)": 13.58, "r²SCAN-D4": 13.77, "B2GP-PLYP-D3(BJ)": 13.64, "CCSD(T)": 13.84}, {"member": "e⁻ + CoFCl2 → CoCl2⁺ + F + 2 e⁻", "ωB97M-V": 13.46, "PBE0-D3(BJ)": 13.24, "r²SCAN-D4": 13.44, "B2GP-PLYP-D3(BJ)": 13.25, "CCSD(T)": 13.5}], "agreement": {"margin": 0.05, "all methods": {"on_each_member's_sign": {"agree": 3, "disagree": 0}, "on_each_pair's_order": {"agree": 3, "disagree": 0}}, "PBE0-D3(BJ) against ωB97M-V": {"on_each_member's_sign": {"agree": 3, "disagree": 0}, "on_each_pair's_order": {"agree": 3, "disagree": 0}, "mean_difference": -0.18, "mean_absolute_difference_as_percent_of_the_mean_size": 1.3, "mean_absolute_difference_in_changes_between_members_as_percent_of_their_mean_size": 11.4}, "r²SCAN-D4 against ωB97M-V": {"on_each_member's_sign": {"agree": 3, "disagree": 0}, "on_each_pair's_order": {"agree": 3, "disagree": 0}, "mean_difference": 0.01, "mean_absolute_difference_as_percent_of_the_mean_size": 0.2, "mean_absolute_difference_in_changes_between_members_as_percent_of_their_mean_size": 8.6}, "B2GP-PLYP-D3(BJ) against ωB97M-V": {"on_each_member's_sign": {"agree": 3, "disagree": 0}, "on_each_pair's_order": {"agree": 3, "disagree": 0}, "mean_difference": -0.127, "mean_absolute_difference_as_percent_of_the_mean_size": 0.9, "mean_absolute_difference_in_changes_between_members_as_percent_of_their_mean_size": 22.9}, "CCSD(T) against ωB97M-V": {"on_each_member's_sign": {"agree": 3, "disagree": 0}, "on_each_pair's_order": {"agree": 3, "disagree": 0}, "mean_difference": 0.08, "mean_absolute_difference_as_percent_of_the_mean_size": 0.6, "mean_absolute_difference_in_changes_between_members_as_percent_of_their_mean_size": 11.4}}}, {"quantity": "the threshold at 0 K of dissociative attachment, with the electron on what remains, in eV", "methods_and_checks": ["A threshold is the least energy that an electron has to bring for the parts at rest, with no barrier or resonance calculated, and a negative one means that the step gives out energy. Single points in PySCF, in a triple-zeta basis with diffuse functions (quadruple zeta for CCSD(T)), on ωB97X-D3(BJ) structures, with a shared spin–orbit shift and, unless the value is vertical, zero-point energy. A member may never have been made. Each ion has the lowest form that any start reached. Other isomers weren't searched for, and may lie lower. Thresholds of attachment aren't checked against measurements."], "members": [{"member": "e⁻ + CoF3 → CoF2⁻ + F", "note": "In the reference determinant of CCSD(T), CoF2⁻ is a mixture of spins (⟨S²⟩ is 2.35, against 2.00 for a pure triplet), which makes CCSD(T) and B2GP-PLYP-D3(BJ) less sure.", "ωB97M-V": 0.96, "PBE0-D3(BJ)": 1.16, "r²SCAN-D4": 1.57, "B2GP-PLYP-D3(BJ)": 1.1, "CCSD(T)": 1.23}, {"member": "e⁻ + CoF2Cl → CoFCl⁻ + F", "note": "In the reference determinant of CCSD(T), CoFCl⁻ is a mixture of spins (⟨S²⟩ is 2.19, against 2.00 for a pure triplet), which makes CCSD(T) and B2GP-PLYP-D3(BJ) less sure.", "ωB97M-V": 0.55, "PBE0-D3(BJ)": 0.83, "r²SCAN-D4": 1.29, "B2GP-PLYP-D3(BJ)": 0.64, "CCSD(T)": 0.84}, {"member": "e⁻ + CoFCl2 → CoCl2⁻ + F", "note": "In the reference determinant of B2GP-PLYP-D3(BJ), CoCl2⁻ is a mixture of spins (⟨S²⟩ is 2.17, against 2.00 for a pure triplet), which makes B2GP-PLYP-D3(BJ) less sure.", "ωB97M-V": 0.1, "PBE0-D3(BJ)": 0.43, "r²SCAN-D4": 0.96, "B2GP-PLYP-D3(BJ)": -0.07, "CCSD(T)": 0.41}], "agreement": {"margin": 0.05, "all methods": {"on_each_member's_sign": {"agree": 2, "disagree": 1}, "on_each_pair's_order": {"agree": 3, "disagree": 0}}, "PBE0-D3(BJ) against ωB97M-V": {"on_each_member's_sign": {"agree": 3, "disagree": 0}, "on_each_pair's_order": {"agree": 3, "disagree": 0}, "mean_difference": 0.27, "mean_absolute_difference_as_percent_of_the_mean_size": 50.3, "mean_absolute_difference_in_changes_between_members_as_percent_of_their_mean_size": 15.1}, "r²SCAN-D4 against ωB97M-V": {"on_each_member's_sign": {"agree": 3, "disagree": 0}, "on_each_pair's_order": {"agree": 3, "disagree": 0}, "mean_difference": 0.737, "mean_absolute_difference_as_percent_of_the_mean_size": 137.3, "mean_absolute_difference_in_changes_between_members_as_percent_of_their_mean_size": 29.1}, "B2GP-PLYP-D3(BJ) against ωB97M-V": {"on_each_member's_sign": {"agree": 2, "disagree": 1}, "on_each_pair's_order": {"agree": 3, "disagree": 0}, "mean_difference": 0.02, "mean_absolute_difference_as_percent_of_the_mean_size": 24.8, "mean_absolute_difference_in_changes_between_members_as_percent_of_their_mean_size": 36.0}, "CCSD(T) against ωB97M-V": {"on_each_member's_sign": {"agree": 3, "disagree": 0}, "on_each_pair's_order": {"agree": 3, "disagree": 0}, "mean_difference": 0.29, "mean_absolute_difference_as_percent_of_the_mean_size": 54.0, "mean_absolute_difference_in_changes_between_members_as_percent_of_their_mean_size": 4.7}}}]}